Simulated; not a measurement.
{"material": "amorphous Ge₅₄Ti₄₆ oxide", "family": "optical oxide films and glasses", "design": {"base": "Ti", "second": "Ge", "second_percent": 54, "third": null, "third_percent": 0, "fourth": null, "fourth_percent": 0}, "nominal_atomic_percent": {"Ge": 18.0, "O": 66.67, "Ti": 15.33}, "method": "One cell of this glass, which learned potentials quenched from the melt and DFT then relaxed. One cell's values scatter about the glass's. Springs kept the hot anions from pairing. So fast a quench leaves more disorder than a real glass has, and the composition may really crystallise or unmix. VASP then calculated the cells in r²SCAN+rVV10 at one k-point, without spin. A cell counts as relaxed if no force is over 0.15 eV/Å. A learned potential proposes how the ions follow a strain or a field, and directions in which it slides are pinned. That can leave one cell's modulus a fifth too high. The moduli are Voigt's averages, an upper bound. Neighbours are counted within 1.32 times the cation's usual distance to its three nearest anions, and their means are over the cations. The mean bond length averages each kind of bond's median. The formation energy is from the elements' crystals and molecules, whose runs had their own cutoff and k-meshes, with no correction. The electrons' responses are plain r²SCAN's. The spectrum is of independent electrons on a finer mesh, with the empty bands raised by HSE06's shift. Tauc's line is fitted where α is 30,000 to 200,000 per cm, and no gap is given where it ends well below the cells' lowest transitions. The index is at 633 nm, from ε∞ in a finite field, with that spectrum's dispersion.", "check_against_measurements": {"summary": "Against measurements on dense films and bulk glasses of oxides and oxynitrides, this method's mean error, and its root-mean-square error in a change, were: density 1% low and 5% (45 cases); Young's modulus 18% low and 21% (29 cases); index 1% high and 3% (34 cases); dielectric constant κ 3% low and 37% (76 cases); Tauc gap 13% low and 23% (31 cases, and 1 with no value). Over amorphous materials of all sorts, they were 1% high and 2% for 50 bond lengths, and 1% high and 13% for 53 coordination numbers. No formation energy or thermal conductivity was compared.", "properties": {"density": {"bar": "met", "least_change_taken_as_resolved": "12%"}, "Young's modulus": {"bar": "missed, with an error in a change of 21% (23% among films), against a bar of 11% and 64% for predicting no change", "least_change_taken_as_resolved": "26%"}, "refractive index": {"bar": "missed, with an error in a change of 4.1% among films, against a bar of 3.5% and 19% for predicting no change", "least_change_taken_as_resolved": "7%"}, "dielectric constant κ": {"bar": "missed, with an error in a change of 37% (45% among films), against a bar of 15% and 90% for predicting no change", "least_change_taken_as_resolved": "57%"}, "Tauc gap": {"bar": "missed, with an error in a change of 23%, against a bar of 9% and 39% for predicting no change", "least_change_taken_as_resolved": "26%"}, "mean bond length": {"bar": "missed, with an error in a change of 2.7% among films, against a bar of 2% and 22% for predicting no change", "least_change_taken_as_resolved": "4%"}, "mean coordination number": {"bar": "missed, with an error in a change of 13% (15% among films), against a bar of 10% and 69% for predicting no change", "least_change_taken_as_resolved": "17%"}}}, "atoms_in_the_cell": {"Ge": 18, "O": 66, "Ti": 15}, "density_g_per_cm3": 3.86, "youngs_modulus_gpa": 75.209, "mean_coordination": 4.576, "mean_bond_length_angstrom": 1.823, "formation_energy_ev_per_atom": -2.42, "bulk_modulus_gpa": 55.728, "shear_modulus_gpa": 29.492, "failures": [], "structure_from_the_learned_potential": {"cubic_cell_side_angstrom": 11.02, "positions_angstrom": {"Ge": [[3.009, 6.147, 8.548], [9.661, 2.356, 6.524], [10.719, 6.189, 4.182], [9.992, 7.557, 7.011], [5.627, 10.589, 9.652], [0.026, 8.172, 9.956], [7.856, 0.069, 2.824], [10.293, 10.453, 6.107], [7.141, 3.693, 1.58], [6.656, 8.664, 4.493], [2.174, 8.746, 1.008], [2.17, 4.843, 2.603], [2.159, 0.684, 7.441], [4.981, 1.621, 2.49], [4.089, 2.446, 5.493], [1.017, 10.249, 3.379], [0.921, 2.237, 2.026], [6.757, 3.316, 7.154]], "O": [[1.51, 5.483, 9.18], [10.65, 3.801, 10.3], [3.036, 5.537, 6.922], [0.669, 10.901, 7.047], [9.549, 1.248, 10.057], [2.614, 1.894, 6.262], [6.359, 5.898, 3.085], [5.509, 9.365, 10.934], [6.619, 6.877, 9.234], [0.166, 7.729, 8.298], [8.76, 10.51, 1.427], [4.466, 0.854, 9.839], [4.005, 6.778, 4.254], [1.201, 5.155, 1.164], [9.133, 0.701, 6.388], [8.705, 6.49, 7.444], [3.951, 4.072, 4.894], [7.591, 3.678, 3.396], [10.647, 2.613, 7.924], [2.693, 10.122, 3.799], [1.494, 7.652, 10.806], [5.294, 9.349, 5.436], [8.223, 3.337, 6.151], [6.654, 3.816, 10.71], [6.234, 0.408, 2.277], [8.108, 9.028, 9.965], [5.744, 9.653, 8.218], [6.451, 4.752, 8.182], [5.554, 8.418, 3.132], [3.654, 1.17, 1.431], [3.73, 5.359, 2.105], [7.132, 0.405, 10.223], [10.11, 6.776, 10.716], [5.468, 3.212, 1.954], [7.514, 2.427, 8.478], [10.637, 9.784, 10.337], [5.365, 2.38, 6.717], [7.437, 7.232, 5.196], [10.959, 7.058, 5.658], [10.827, 9.846, 4.561], [0.572, 0.828, 2.928], [8.08, 2.314, 1.033], [1.818, 1.375, 9.062], [7.87, 9.82, 4.048], [3.374, 10.511, 7.629], [2.237, 3.108, 2.776], [9.374, 5.066, 4.351], [6.295, 5.0, 5.823], [8.278, 5.096, 1.318], [7.801, 7.848, 1.23], [4.108, 5.174, 9.547], [10.519, 3.229, 2.29], [5.246, 7.1, 6.858], [9.357, 9.156, 6.797], [1.225, 1.851, 0.333], [5.62, 6.528, 0.502], [2.578, 10.123, 0.0], [3.386, 8.052, 2.011], [10.124, 7.055, 2.782], [1.315, 5.573, 3.931], [3.011, 8.484, 5.891], [0.802, 9.181, 2.006], [8.759, 1.322, 3.603], [4.547, 1.417, 4.168], [3.384, 7.838, 8.611], [10.573, 2.758, 5.097]], "Ti": [[4.315, 5.697, 5.663], [2.923, 0.825, 10.83], [8.927, 10.451, 10.68], [7.792, 2.123, 10.222], [0.08, 2.181, 9.625], [4.857, 6.752, 2.272], [6.858, 6.407, 7.298], [4.195, 8.912, 7.284], [5.802, 5.327, 10.012], [0.474, 5.358, 10.602], [3.798, 8.745, 4.321], [9.412, 3.008, 3.698], [6.717, 8.063, 10.738], [7.423, 5.355, 4.36], [9.08, 6.668, 1.358]]}}, "structure_relaxed_by_dft": {"cubic_cell_side_angstrom": 10.985, "positions_angstrom": {"Ge": [[2.968, 6.115, 8.536], [9.605, 2.366, 6.504], [10.695, 6.177, 4.171], [9.955, 7.518, 7.004], [5.616, 10.585, 9.606], [0.062, 8.139, 9.935], [7.847, 0.052, 2.811], [10.218, 10.418, 6.093], [7.129, 3.68, 1.569], [6.661, 8.635, 4.519], [2.202, 8.735, 0.997], [2.196, 4.824, 2.601], [2.128, 0.679, 7.399], [4.966, 1.596, 2.473], [4.035, 2.447, 5.454], [1.013, 10.222, 3.38], [0.941, 2.234, 2.014], [6.692, 3.317, 7.12]], "O": [[1.46, 5.45, 9.159], [10.549, 3.758, 10.295], [3.008, 5.497, 6.908], [0.61, 10.874, 7.07], [9.54, 1.217, 10.001], [2.546, 1.885, 6.196], [6.359, 5.88, 3.084], [5.484, 9.361, 10.899], [6.586, 6.867, 9.203], [0.185, 7.716, 8.268], [8.76, 10.457, 1.416], [4.466, 0.901, 9.779], [4.008, 6.772, 4.213], [1.204, 5.1, 1.16], [9.058, 0.709, 6.379], [8.68, 6.434, 7.451], [3.905, 4.075, 4.842], [7.558, 3.647, 3.389], [10.597, 2.642, 7.898], [2.69, 10.118, 3.824], [1.525, 7.609, 10.786], [5.289, 9.325, 5.452], [8.171, 3.363, 6.119], [6.664, 3.816, 10.664], [6.219, 0.376, 2.265], [8.095, 8.99, 9.917], [5.743, 9.614, 8.189], [6.423, 4.748, 8.166], [5.571, 8.394, 3.141], [3.63, 1.142, 1.428], [3.739, 5.362, 2.074], [7.126, 0.415, 10.192], [10.079, 6.762, 10.699], [5.448, 3.187, 1.922], [7.475, 2.41, 8.425], [10.647, 9.76, 10.311], [5.281, 2.388, 6.714], [7.414, 7.183, 5.221], [10.942, 7.013, 5.666], [10.787, 9.804, 4.56], [0.563, 0.834, 2.925], [8.076, 2.298, 1.019], [1.819, 1.388, 9.019], [7.883, 9.778, 4.056], [3.352, 10.478, 7.592], [2.267, 3.086, 2.779], [9.348, 5.05, 4.323], [6.233, 4.964, 5.818], [8.271, 5.092, 1.333], [7.75, 7.849, 1.246], [4.073, 5.144, 9.538], [10.502, 3.232, 2.273], [5.207, 7.062, 6.834], [9.284, 9.109, 6.778], [1.237, 1.86, 0.315], [5.616, 6.515, 0.495], [2.584, 10.092, 10.931], [3.429, 8.08, 2.013], [10.098, 7.074, 2.79], [1.335, 5.584, 3.914], [3.012, 8.424, 5.865], [0.823, 9.155, 2.0], [8.747, 1.306, 3.587], [4.555, 1.405, 4.161], [3.367, 7.807, 8.593], [10.541, 2.745, 5.08]], "Ti": [[4.272, 5.695, 5.636], [2.923, 0.834, 10.772], [8.926, 10.405, 10.635], [7.805, 2.129, 10.171], [0.087, 2.168, 9.583], [4.873, 6.747, 2.268], [6.828, 6.395, 7.28], [4.183, 8.877, 7.265], [5.778, 5.307, 9.983], [0.425, 5.303, 10.586], [3.808, 8.734, 4.299], [9.396, 2.994, 3.674], [6.686, 8.054, 10.699], [7.397, 5.296, 4.365], [9.043, 6.682, 1.372]]}}, "run_times": ["melt and quench on the learned potential PET-MAD-S 1.6 (with VASP's single points, to correct its pressure), 6 runs (99 to 102 atoms): 6,798 to 7,654 s each on 4 vCPUs (AMD EPYC).", "r²SCAN+rVV10 relaxation in VASP, 6 runs (99 to 102 atoms): 729 to 2,348 s each on 16 vCPUs (AMD EPYC, Intel Xeon).", "r²SCAN response to a field in VASP, 4 runs (99 to 102 atoms): 1,176 to 3,836 s each on 16 vCPUs (AMD EPYC, Intel Xeon).", "r²SCAN+rVV10 force constants in VASP, 4 runs (99 to 102 atoms): 1,493 to 2,117 s each on 16 vCPUs (AMD EPYC, Intel Xeon).", "r²SCAN+rVV10 elastic constants in VASP, 6 runs (99 to 102 atoms): 2,243 to 5,336 s each on 16 vCPUs (AMD EPYC, Intel Xeon).", "HSE06 levels in VASP, 4 runs (99 to 102 atoms): 237 to 423 s each on 16 vCPUs (AMD EPYC, Intel Xeon).", "r²SCAN optical spectrum in VASP, 4 runs (99 to 102 atoms): 1,015 to 1,785 s each on 16 vCPUs (AMD EPYC).", "r²SCAN response to a field in VASP (again, by damped steps, as the Born charges had missed their sum rule) (102 atoms): 3,013 s on 16 vCPUs (Intel Xeon)."]}